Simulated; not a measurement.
{"formula": "V3Se4", "space_group": "P6_3/m", "property": "band gap", "method": {"name": "HSE06, without phonons or spin–orbit coupling", "program": "dft", "known_error": "In our tests on 44 magnetic insulators of 3d metals, HSE06 missed the measured gap, mostly an edge of absorption, by 0.7 eV on average, and was usually too wide."}, "notes": ["Whether the gap is direct is judged in the zone of the magnetic cell, which is twice as large as the crystal's primitive cell and folds its bands.", "HSE06 can open a false gap in a magnetic chalcogenide, pnictide or intermetallic compound of V, Cr, Fe, Co or Ni that is really a metal, or make a real gap far too wide: in one of our tests three times the measured one.", "The remaining notes are on the crystal's structure and ground state.", "Without a U, r²SCAN can turn an insulating sulfide or selenide with moments into a metal, as r²SCAN did GaV₄S₈ in our tests, though most such metals had no gap in HSE06 either.", "r²SCAN can give a metal moments that are too large, or that the real one lacks, and can choose the wrong order.", "r²SCAN's large moments on V made several metals' volumes over 5% too large in our tests."], "caution": "The crystal's structure or ground state is in some doubt; see the notes after the results.", "values": {"band_gap_eV": 1.04, "gap_type": "indirect", "least_direct_gap_eV": 1.14}, "structure": {"cell": {"a": 9.745, "c": 3.648}, "sites": [["V", "6h", 0.4878, 0.1289, 0.25], ["Se", "2c", "1/3", "2/3", 0.25], ["Se", "6h", 0.3501, 0.3049, 0.25]], "relaxed_in": "r²SCAN", "starting_structure": "a guess, made by putting other elements into another crystal's structure, and relaxing or resizing it with learned potentials"}, "ground_state": {"method": "r²SCAN", "program": "dft", "energy_above_hull_meV_per_atom": 51, "band_gap_eV": 0.0, "magnetic_order": "antiferromagnetic"}, "notes_on_the_results": {"notes": ["The structure was relaxed as a metal's, since r²SCAN leaves it no gap.", "The remaining notes are on the crystal's structure and ground state.", "The crystal lies 51 meV per atom above another structure of this formula, a measured one (COD 1538612) in space group C2/m.", "A non-collinear magnetic order, of which none was calculated, is likely to be lower.", "In its magnetic order, a distortion strains the crystal by up to 1.0% and shifts atoms by up to 0.05 Å, which is averaged out in the structure that is given."]}, "run_times": {"this_property": ["HSE06 single point with band energies (28 atoms, 12 k-points, bands at 8 k-points, spin-polarised): 1.9 min on 32 vCPUs (AMD EPYC)."]}}